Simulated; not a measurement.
{"material": "amorphous Hf₈₁Ba₁₉ oxide", "family": "amorphous high-κ oxides", "design": {"base": "Hf", "second": "Ba", "second_percent": 19, "third": null, "third_percent": 0, "fourth": null, "fourth_percent": 0, "nitrogen": 0}, "nominal_atomic_percent": {"Ba": 6.76, "Hf": 28.83, "O": 64.41}, "method": "One cell of this glass, which learned potentials quenched from the melt and DFT then relaxed. One cell's values scatter about the glass's. Springs kept the hot anions from pairing. So fast a quench leaves more disorder than a real glass has, and the composition may really crystallise or unmix. VASP then calculated the cells in r²SCAN+rVV10 at one k-point, without spin. A cell counts as relaxed if no force is over 0.15 eV/Å. A learned potential proposes how the ions follow a strain or a field, and directions in which it slides are pinned. That can leave one cell's modulus a fifth too high. The moduli are Voigt's averages, an upper bound. Neighbours are counted within 1.32 times the cation's usual distance to its three nearest anions, and their means are over the cations. The mean bond length averages each kind of bond's median. The formation energy is from the elements' crystals and molecules, whose runs had their own cutoff and k-meshes, with no correction. The electrons' responses are plain r²SCAN's. The spectrum is of independent electrons on a finer mesh, with the empty bands raised by HSE06's shift. Tauc's line is fitted where α is 30,000 to 200,000 per cm, and no gap is given where it ends well below the cells' lowest transitions. The index is at 633 nm, from ε∞ in a finite field, with that spectrum's dispersion.", "check_against_measurements": {"summary": "Against measurements on dense films and bulk glasses of oxides and oxynitrides, this method's mean error, and its root-mean-square error in a change, were: density 1% low and 5% (45 cases); Young's modulus 18% low and 21% (29 cases); index 1% high and 3% (34 cases); dielectric constant κ 3% low and 37% (76 cases); Tauc gap 13% low and 23% (31 cases, and 1 with no value). Over amorphous materials of all sorts, they were 1% high and 2% for 50 bond lengths, and 1% high and 13% for 53 coordination numbers. No formation energy or thermal conductivity was compared.", "properties": {"density": {"bar": "met", "least_change_taken_as_resolved": "12%"}, "Young's modulus": {"bar": "missed, with an error in a change of 21% (23% among films), against a bar of 11% and 64% for predicting no change", "least_change_taken_as_resolved": "26%"}, "refractive index": {"bar": "missed, with an error in a change of 4.1% among films, against a bar of 3.5% and 19% for predicting no change", "least_change_taken_as_resolved": "7%"}, "dielectric constant κ": {"bar": "missed, with an error in a change of 37% (45% among films), against a bar of 15% and 90% for predicting no change", "least_change_taken_as_resolved": "57%"}, "Tauc gap": {"bar": "missed, with an error in a change of 23%, against a bar of 9% and 39% for predicting no change", "least_change_taken_as_resolved": "26%"}, "mean bond length": {"bar": "missed, with an error in a change of 2.7% among films, against a bar of 2% and 22% for predicting no change", "least_change_taken_as_resolved": "4%"}, "mean coordination number": {"bar": "missed, with an error in a change of 13% (15% among films), against a bar of 10% and 69% for predicting no change", "least_change_taken_as_resolved": "17%"}}}, "atoms_in_the_cell": {"Ba": 7, "Hf": 29, "O": 65}, "density_g_per_cm3": 8.369, "youngs_modulus_gpa": 103.052, "mean_coordination": 6.444, "mean_bond_length_angstrom": 2.265, "formation_energy_ev_per_atom": -3.672, "static_dielectric_constant": 17.993, "refractive_index": 2.008, "tauc_gap_ev": 5.607, "bulk_modulus_gpa": 108.023, "shear_modulus_gpa": 38.424, "electronic_dielectric_constant": 3.92, "hse06_gap_between_levels_at_gamma_ev": 5.525, "failures": [], "structure_from_the_learned_potential": {"cubic_cell_side_angstrom": 11.312, "positions_angstrom": {"Ba": [[5.939, 7.484, 10.424], [5.082, 10.218, 5.581], [3.487, 2.167, 3.62], [1.05, 7.689, 10.379], [1.422, 10.224, 6.79], [6.777, 0.99, 8.973], [9.347, 4.55, 9.052]], "Hf": [[3.658, 8.574, 1.607], [9.754, 6.615, 1.875], [10.992, 1.188, 3.63], [5.225, 4.469, 7.701], [1.627, 4.655, 7.273], [3.608, 5.523, 1.812], [8.971, 9.484, 0.417], [8.399, 10.509, 5.477], [9.937, 4.416, 5.165], [0.961, 2.002, 9.822], [7.093, 5.138, 3.154], [3.508, 1.509, 7.452], [3.268, 7.221, 7.545], [5.693, 11.065, 1.374], [6.565, 3.813, 11.113], [7.052, 2.813, 6.002], [10.71, 7.31, 6.539], [0.569, 3.693, 1.823], [1.322, 11.074, 1.358], [9.443, 1.325, 0.232], [4.717, 6.231, 5.019], [6.798, 8.292, 2.738], [3.354, 4.033, 10.249], [1.537, 6.598, 4.145], [10.707, 9.155, 3.728], [9.019, 9.759, 8.54], [7.579, 1.823, 2.916], [10.69, 1.704, 7.093], [3.611, 11.309, 10.467]], "O": [[3.186, 0.643, 5.755], [0.058, 3.653, 6.782], [10.074, 7.836, 0.261], [3.608, 5.594, 8.909], [5.474, 1.841, 6.868], [10.492, 10.882, 0.975], [9.063, 11.04, 10.162], [1.51, 0.107, 10.604], [11.029, 3.357, 3.783], [4.184, 11.273, 8.534], [10.67, 5.053, 1.073], [4.755, 4.661, 0.369], [2.809, 5.653, 5.765], [7.698, 6.49, 1.776], [1.192, 6.608, 7.699], [0.743, 10.62, 3.33], [9.142, 5.614, 3.685], [2.98, 6.91, 0.536], [1.374, 1.324, 7.902], [7.011, 9.392, 1.006], [2.322, 3.999, 0.706], [5.239, 3.43, 9.528], [5.246, 7.241, 1.665], [5.678, 1.126, 2.851], [3.36, 3.532, 7.298], [5.214, 6.407, 7.133], [5.034, 9.598, 2.772], [0.224, 5.702, 5.359], [4.928, 4.897, 3.287], [10.564, 8.544, 8.149], [5.605, 4.32, 5.67], [7.687, 0.533, 1.279], [6.472, 6.832, 4.222], [11.211, 2.413, 0.216], [7.137, 3.783, 7.763], [7.348, 5.345, 10.376], [9.072, 8.65, 2.508], [3.338, 7.124, 3.359], [9.645, 10.988, 3.967], [9.658, 8.769, 5.467], [8.168, 8.68, 9.947], [7.828, 3.53, 4.235], [7.47, 1.011, 4.957], [8.111, 2.565, 10.655], [5.348, 0.846, 11.036], [3.841, 8.067, 5.827], [9.791, 11.185, 7.11], [1.387, 4.009, 9.278], [0.8, 8.275, 5.176], [7.164, 9.521, 4.323], [4.445, 9.604, 0.005], [1.878, 4.938, 2.947], [3.069, 2.047, 9.875], [7.011, 3.528, 1.82], [9.526, 1.932, 2.25], [1.197, 1.689, 2.373], [3.339, 0.178, 1.366], [10.39, 1.968, 9.091], [9.419, 5.841, 6.7], [7.462, 10.048, 7.298], [0.327, 1.123, 5.443], [9.118, 2.785, 6.321], [1.756, 9.167, 1.231], [0.084, 7.349, 2.895], [2.9, 8.711, 8.657]]}}, "structure_relaxed_by_dft": {"cubic_cell_side_angstrom": 11.251, "positions_angstrom": {"Ba": [[5.883, 7.382, 10.444], [5.052, 10.296, 5.498], [3.502, 2.298, 3.583], [0.956, 7.635, 10.415], [1.451, 10.265, 6.409], [6.739, 1.007, 8.903], [9.373, 4.527, 9.023]], "Hf": [[3.554, 8.53, 1.688], [9.642, 6.531, 1.846], [10.927, 1.176, 3.575], [5.265, 4.507, 7.697], [1.636, 4.728, 7.194], [3.627, 5.495, 1.796], [8.849, 9.449, 0.416], [8.363, 10.472, 5.448], [9.905, 4.376, 5.159], [1.028, 1.957, 9.756], [7.021, 5.104, 3.215], [3.474, 1.576, 7.417], [3.315, 7.351, 7.733], [5.57, 10.965, 1.311], [6.583, 3.833, 11.078], [7.032, 2.84, 5.976], [10.643, 7.314, 6.481], [0.579, 3.65, 1.786], [1.344, 11.032, 1.318], [9.425, 1.304, 0.183], [4.652, 6.271, 5.057], [6.729, 8.246, 2.755], [3.368, 3.97, 10.162], [1.509, 6.52, 4.099], [10.632, 9.09, 3.628], [8.939, 9.688, 8.489], [7.53, 1.782, 2.867], [10.636, 1.688, 7.094], [3.553, 10.823, 10.132]], "O": [[3.154, 0.817, 5.647], [0.093, 3.622, 6.779], [9.938, 7.775, 0.25], [3.678, 5.642, 8.965], [5.426, 1.954, 6.845], [10.432, 10.804, 0.988], [9.03, 10.968, 10.086], [1.534, 0.01, 10.485], [10.99, 3.355, 3.751], [4.176, 11.148, 8.248], [10.589, 4.988, 1.013], [4.762, 4.666, 0.347], [2.808, 5.564, 5.655], [7.583, 6.409, 1.79], [1.306, 6.708, 7.685], [0.757, 10.567, 3.339], [9.1, 5.596, 3.692], [2.857, 6.87, 0.619], [1.358, 1.266, 7.833], [6.907, 9.313, 1.0], [2.368, 3.885, 0.692], [5.281, 3.403, 9.497], [5.14, 7.166, 1.7], [5.62, 1.13, 2.778], [3.367, 3.621, 7.345], [5.177, 6.468, 7.135], [4.992, 9.527, 2.801], [0.282, 5.654, 5.429], [4.877, 4.88, 3.325], [10.477, 8.454, 8.125], [5.641, 4.394, 5.665], [7.637, 0.504, 1.219], [6.414, 6.822, 4.238], [11.236, 2.318, 0.222], [7.162, 3.806, 7.742], [7.4, 5.346, 10.334], [8.963, 8.57, 2.48], [3.315, 7.134, 3.443], [9.566, 10.928, 3.887], [9.602, 8.731, 5.398], [8.047, 8.654, 9.898], [7.83, 3.498, 4.213], [7.402, 1.018, 4.937], [8.074, 2.553, 10.59], [5.245, 0.521, 10.771], [3.702, 8.143, 5.962], [9.736, 11.106, 7.072], [1.407, 3.999, 9.225], [0.761, 8.212, 5.07], [7.123, 9.477, 4.318], [4.39, 9.379, 0.046], [1.872, 4.898, 2.894], [3.105, 1.968, 9.694], [6.958, 3.512, 1.841], [9.485, 1.944, 2.201], [1.237, 1.674, 2.367], [3.346, 0.016, 1.364], [10.345, 1.931, 9.097], [9.378, 5.82, 6.663], [7.388, 10.02, 7.245], [0.273, 1.123, 5.404], [9.087, 2.768, 6.305], [1.641, 9.089, 1.288], [0.041, 7.249, 2.84], [3.062, 8.844, 8.961]]}}, "run_times": ["melt and quench on the learned potential PET-MAD-S 1.6 (with VASP's single points, to correct its pressure), 6 runs (99 to 101 atoms): 4,856 to 14,527 s each on 4 vCPUs (AMD EPYC, Intel Xeon).", "r²SCAN+rVV10 relaxation in VASP, 6 runs (99 to 101 atoms): 347 to 1,986 s each on 16 vCPUs (AMD EPYC, Intel Xeon).", "r²SCAN response to a field in VASP, 4 runs (99 to 101 atoms): 1,092 to 2,416 s each on 16 vCPUs (AMD EPYC, Intel Xeon).", "r²SCAN+rVV10 force constants in VASP, 4 runs (99 to 101 atoms): 653 to 1,000 s each on 16 vCPUs (AMD EPYC).", "r²SCAN+rVV10 elastic constants in VASP, 6 runs (99 to 101 atoms): 1,037 to 1,641 s each on 16 vCPUs (AMD EPYC, Intel Xeon).", "HSE06 levels in VASP, 4 runs (99 to 101 atoms): 301 to 520 s each on 16 vCPUs (AMD EPYC, Intel Xeon).", "r²SCAN optical spectrum in VASP, 4 runs (99 to 101 atoms): 592 to 1,145 s each on 16 vCPUs (AMD EPYC, Intel Xeon)."]}